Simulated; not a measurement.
{"formula": "ZrV8W3", "space_group": "P3m1", "property": "optical response and colour of a metal", "method": {"name": "r²SCAN", "program": "dft", "known_error": "In our tests on 21 metals, its reflectance near 633 nm missed the measured one by 4 percentage points in the median, but by 19 to 28 in copper, TiN and AuAl₂, and in an earlier test by 38 in VN."}, "notes": ["The spectrum is that of independent particles, without local fields or spin–orbit coupling. The free electrons' damping isn't calculated, but taken as 0.1 eV. The transitions between bands are smeared by 0.1 eV, and their lifetimes, which would smooth peaks and dips, are left out.", "A reflectance is a flat surface's at normal incidence, and the colour is that of its mirror reflection in daylight. They and ε are means over polarisations. The film is free-standing and has that mean ε, and the sunlight is AM1.5G. The sphere is far smaller than the wavelength, and a value for a range is a mean over photon energy.", "The lowest plasmon is taken as the first energy at which ε₁ rises through zero with an ε₂ under 2, or under 5 if that zero is sharp. The strongest peak of energy loss can lie far higher. Over 8 eV ε₁ often grazes zero, so the plasmon can be many eV wide, and another zero could have counted. Its energy hasn't been tested against measurement."], "structure": {"cell": {"a": 5.003, "c": 8.097}, "sites": [["Zr", "1a", 0, 0, 0], ["V", "1b", "1/3", "2/3", 0.0615], ["V", "1b", "1/3", "2/3", 0.56], ["V", "3d", 0.1646, 0.8354, 0.3181], ["V", "3d", 0.5024, 0.4976, 0.8044], ["W", "1a", 0, 0, 0.6174], ["W", "1c", "2/3", "1/3", 0.1283], ["W", "1c", "2/3", "1/3", 0.5001]], "relaxed_in": "r²SCAN", "starting_structure": "a calculated one from the Alexandria database"}, "values": {"unscreened_plasma_energy_of_free_electrons_eV": 3.01, "least_unscreened_plasma_energy_over_polarisations_eV": 2.03, "polarisation_of_plasmon_and_onset": "across c", "lowest_plasmon_eV": 21.34, "interband_onset_eV": null, "reflectance_percent": {"450 nm": 61, "550 nm": 60, "633 nm": 62, "650 nm": 61}, "permittivity_at_633_nm": {"ε1": 4.5, "ε2": 37}, "interband_ε2": {"0.5 eV": 55, "0.75 eV": 45, "1 eV": 51, "1.25 eV": 45, "1.5 eV": 43, "2 eV": 36, "3 eV": 21, "5 eV": 16}, "colour_CIELAB": {"L*": 82, "a*": 0, "b*": 0, "C*": 1}, "sunlight_absorbed_by_an_opaque_piece_percent": 38, "daylight_through_a_10_nm_film_percent": 12, "width_of_hyperbolic_range_eV": 0.0, "absorption_of_a_small_sphere_in_water_um2_per_um3": {"400 to 700 nm": 9.2, "700 to 1350 nm": 2.9}, "mean_interband_ε2_from_800_to_2500_nm": 47}, "ground_state": {"method": "r²SCAN", "program": "dft", "energy_above_hull_meV_per_atom": 39, "magnetic_order": "none"}, "notes_on_the_results": {"notes": ["The free electrons' plasma energy is 3.01 eV (3.4 across c and 2.0 along c). The plasmon is given for light polarised across c, where the crystal conducts best. That polarisation's ε₁ first rises through zero at 0.49 eV, but with an ε₂ of 60 that is too damped to count as a plasmon. The lowest zero that is sharp, or has little loss, is the plasmon at 21.34 eV.", "Up to 8 eV, the mean ε₂ of the transitions between bands has a local peak of 21 at 4.5 eV. For light polarised across c, the ε₂ of the transitions between bands is already over 1 at 0.3 eV, the lowest energy that is looked at, so no onset is given. A clear window, in which it stays under 1 just above the plasmon, is looked for only where the plasmon lies under 5 eV.", "The absorption of a small sphere of it in water has no strong, clear peak between 0.5 and 5 eV, but rises to 30 μm² per μm³ by 5 eV. The sphere's plasmon needs ε₁ near −3.5 and a small ε₂.", "From 3.55 eV to 4.04 eV, ε₁ is negative for one polarisation and positive for another, and that is the widest of several such stretches. But to count as hyperbolic it has to be larger in size than ε₂ in both, and no such range is 0.05 eV wide. Within that stretch it comes nearest at 3.80 eV, where ε is 0.95 + 17i across c and −1.8 + 16i along c."]}, "run_times": {"this_property": ["r²SCAN single point with independent-particle optics (12 atoms, 450 k-points, 195 bands, k·p interpolation between the k-points): 3.3 min on 4 vCPUs (AMD EPYC)."]}}